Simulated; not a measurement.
{"formula": "Ta4AlB", "space_group": "P4/mcc", "property": "orbital make-up of the electronic states", "method": {"name": "r²SCAN, with Löwdin's projections of the states", "program": "our DFT code", "known_error": "In our tests on 61 crystals, our DFT code and VASP agreed within 0.05 eV on a centre and 1 point on a share nine times in ten, but another choice of orbitals often changes a share by 10 to 60% of itself, and typically moves a centre by 0.1 eV, or by 0.3 for an early metal's d and 0.7 for a metal's p."}, "notes": ["Our DFT code projects the states on free atoms' orbitals, made orthogonal by Löwdin's method, and our own script averages over energy, so counts and shares are approximate.", "A shell's centre is the mean energy of the middle 80% of its filled states, over all its element's atoms, and its marks are the means around their 10% and 90% points. Its count includes its share of the bonds, so a formally empty shell has one too.", "Energies are from the Fermi level, and states are counted down to −17 eV. A shell may have gaps between its marks, so its centre is a mean and needn't be a level. Weight in a distant band can pull a mark far out, and the centre too.", "Densities of states are of both spins, and are converged to about 5%, except beside narrow peaks and in dips. Those at the Fermi level are averaged over about 0.1 eV, so beside a steep edge they take in its tail.", "The rest of the states lies in shells that aren't named, such as most elements' outer s, or in no orbital, as between the atoms. Most metals' empty p shells aren't projected on, so their neighbours' counts and shares take in part of that weight.", "These states are calculated without spin–orbit coupling, which would split Ta 5d."], "structure": {"cell": {"a": 6.055, "c": 5.012}, "sites": [["Ta", "8m", 0.1837, 0.3625, 0], ["Al", "2a", 0, 0, 0.25], ["B", "2c", 0.5, 0.5, 0.25]], "relaxed_in": "r²SCAN", "starting_structure": "a calculated one from the Alexandria database"}, "values": {"filled_shells": {"Ta 5d": {"electrons_per_atom": 4.0, "centre_eV": -2.23, "lower_mark_eV": -5.2, "upper_mark_eV": -0.7}, "Al 3p": {"electrons_per_atom": 2.4, "centre_eV": -3.16, "lower_mark_eV": -6.6, "upper_mark_eV": -1.1}, "B 2p": {"electrons_per_atom": 2.6, "centre_eV": -3.54, "lower_mark_eV": -6.5, "upper_mark_eV": -1.4}}, "states_at_the_fermi_level_per_eV_per_atom": 0.45, "mean_states_per_eV_per_atom_in_ranges_from_the_fermi_level": {"−1.5 to 0 eV": 0.75, "−0.3 to 0 eV": 0.49, "0 to 0.3 eV": 0.39, "0 to 1.5 eV": 0.41}, "shares_at_the_fermi_level_percent": {"Ta 5d": 84, "Al 3p": 5, "B 2p": 4, "the rest": 8}, "states_at_the_fermi_level_per_eV_per_atom_of_its_element": {"Ta 5d": 0.57, "Al 3p": 0.12, "B 2p": 0.097}}, "ground_state": {"method": "r²SCAN", "program": "our DFT code", "energy_above_hull_meV_per_atom": 12, "magnetic_order": "none"}, "notes_on_the_results": {"notes": ["Within 1.5 eV of the Fermi level the density of states, per eV and atom and averaged over about 0.1 eV, is highest (1.66) at −1.35 eV. It stays above half of that from −2.43 to −1.07 eV, which reaches beyond those 1.5 eV. Within 1.5 eV of the Fermi level it is lowest (0.27) at +0.80 eV."]}, "run_times": {"this_property": ["Our DFT code, r²SCAN single point with density of states (12 atoms, 252 k-points, 1,573-point k-mesh for the density of states): 17 s on 16 vCPUs (AMD EPYC)."]}}